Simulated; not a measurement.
{"formula": "Ba3Ir4Ga4", "space_group": "I-43m", "property": "Mössbauer parameters", "of": {"nucleus": "193Ir"}, "method": {"name": "r²SCAN", "program": "dft", "known_error": "These runs use's own PAW data, which differ from the ground state's."}, "notes": ["Spin–orbit coupling is left out, which can move the gradients at and beside Ir. In our tests it moved some heavy elements' by next to nothing, and Bi's in Bi₂Se₃ by over half."], "caution": "The crystal's structure or ground state is in some doubt; see the notes after the results.", "values": {"sites": {"Ir": {"isomer_shift_mm_per_s": -0.01, "quadrupole_splitting_mm_per_s": -2.55, "Vzz_1e21_V_per_m2": -16.5, "asymmetry": 0, "Vzz_axis": "along ⟨111⟩ (towards a neighbouring Ga)"}}}, "structure": {"cell": {"a": 7.893}, "sites": [["Ba", "6b", 0, 0.5, 0.5], ["Ir", "8c", 0.1268, 0.1268, 0.1268], ["Ga", "8c", 0.3086, 0.3086, 0.3086]], "relaxed_in": "r²SCAN", "starting_structure": "a calculated one, made by putting other elements into a structure from the Materials Project or the Crystallography Open Database and relaxing it with the learned potential PET-OMat"}, "ground_state": {"method": "r²SCAN", "program": "dft", "energy_above_hull_meV_per_atom": 54, "magnetic_order": "none"}, "notes_on_the_results": {"notes": ["The parameters are for atoms at rest. Velocities are for the γ ray of 73 keV. The splitting has the sign of eQVzz, for the ground level's tabulated quadrupole moment Q of +751 mb (Stone, IAEA, INDC(NDS)-0833, 2021).", "By Löwdin's projections in the DFT code, Ir's d orbitals hold 8.10 electrons, and dxy + dx²−y² − (dxz + dyz)/2 − dz² is +0.11, with z along the axis of Vzz. These counts move charge from anions to cations, so they compare only between sites with like neighbours, and to about 0.03 electron. A positive imbalance makes Vzz more positive, but uneven p orbitals, which aren't counted, often outweigh it.", "The isomer shift is against Ir metal, from the density at the nucleus by a straight line that is fitted to the measured shifts of 7 sites. So few sites make the known error itself unsure, and five of them are complex ions, which we calculated in salts of our own choice.", "The remaining notes are on the crystal's structure and ground state.", "Spin–orbit coupling takes the ground state's density of states at the Fermi level from 0.82 to 0.60 per eV per atom. So large a change may come from a sharp peak, and is then unreliable."]}, "run_times": {"this_property": ["r²SCAN single point with electric field gradients (11 atoms, 10×10×10 k-mesh): 63 s on 4 vCPUs (Intel Xeon).", "r²SCAN single point with electric field gradients on a coarser k-mesh as a check (11 atoms, 8×8×8 k-mesh): 33 s on 4 vCPUs (Intel Xeon).", "r²SCAN single point (11 atoms, 8×8×8 k-mesh): 36 s on 4 vCPUs (AMD EPYC).", "Together these used 8.8 vCPU-minutes."]}}